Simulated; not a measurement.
{"formula": "Zr2Rh3In", "space_group": "P-3m1", "property": "electric field gradients and quadrupole couplings", "method": {"name": "r²SCAN", "program": "dft", "known_error": "In our tests on 74 crystals, 83 quadrupole couplings of various elements lay typically 10% from the measured ones, and within 25% four times in five, though small ones can be far off."}, "notes": ["The gradients are for atoms at rest. Vzz is the tensor's principal value of largest size. A coupling is the size of eQVzz/h, for the isotope's tabulated quadrupole moment Q (Stone, IAEA, INDC(NDS)-0833, 2021). A site's number counts its element's sites in the structure's order.", "Spin–orbit coupling is left out, which can move the gradients at and beside In. In our tests it moved some heavy elements' by next to nothing, and Bi's in Bi₂Se₃ by over half."], "caution": "Some of these results are doubtful; see the notes after them.", "structure": {"cell": {"a": 4.603, "c": 11.302}, "sites": [["Zr", "1a", 0, 0, 0], ["Zr", "1b", 0, 0, 0.5], ["Zr", "2d", "1/3", "2/3", 0.1771], ["Rh", "2c", 0, 0, 0.2421], ["Rh", "2d", "1/3", "2/3", 0.4213], ["Rh", "2d", "1/3", "2/3", 0.9258], ["In", "2d", "1/3", "2/3", 0.6669]], "relaxed_in": "r²SCAN", "starting_structure": "a calculated one from the Alexandria database"}, "values": {"sites": {"Zr1": {"Vzz_1e21_V_per_m2": -1.34, "asymmetry": 0.0, "isotope": "91Zr", "quadrupole_coupling_size_MHz": 5.72, "highest_NQR_line_MHz": 1.72}, "Zr2": {"Vzz_1e21_V_per_m2": 5.05, "asymmetry": 0.0, "isotope": "91Zr", "quadrupole_coupling_size_MHz": 21.5, "highest_NQR_line_MHz": 6.45}, "Zr3": {"Vzz_1e21_V_per_m2": -1.06, "asymmetry": 0.0, "isotope": "91Zr", "quadrupole_coupling_size_MHz": 4.49, "highest_NQR_line_MHz": 1.35}, "Rh1": {"Vzz_1e21_V_per_m2": 2.5, "asymmetry": 0.0}, "Rh2": {"Vzz_1e21_V_per_m2": 1.51, "asymmetry": 0.0}, "Rh3": {"Vzz_1e21_V_per_m2": -2.05, "asymmetry": 0.0}, "In": {"Vzz_1e21_V_per_m2": 0.13, "asymmetry": 0.0, "Vzz_axis": "along c (towards a neighbouring Rh)", "isotope": "115In", "quadrupole_coupling_size_MHz": 2.37, "highest_NQR_line_MHz": 0.394}}}, "ground_state": {"method": "r²SCAN", "program": "dft", "energy_above_hull_meV_per_atom": 44, "magnetic_order": "none"}, "notes_on_the_results": {"notes": ["At In, a coarser mesh of k-points changes the gradient by 20%.", "By Löwdin's projections, In's p orbital along the axis of Vzz holds 0.83 electrons, and the two across it 0.83 each on average. These counts move charge from anions to cations, so they compare only between sites with like neighbours, and to about 0.03 electron. In our tests an imbalance of under 0.2 electron followed the gradient poorly.", "At Zr1, Zr2, Zr3, Rh1, Rh2 and Rh3, a coarser mesh of k-points may change the gradient by up to a quarter, or by 0.04 × 10²¹ V/m² where it is small."]}, "run_times": {"this_property": ["r²SCAN single point with electric field gradients, 2 runs (12 atoms): 7 s (605 k-points) and 12 s (1,125 k-points) on 16 vCPUs (AMD EPYC).", "r²SCAN single point (12 atoms, 605 k-points): 19 s on 16 vCPUs (Intel Xeon).", "Together these used 10 vCPU-minutes."]}}